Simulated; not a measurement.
{"material": "amorphous SiO₂/largely crystalline HfO₂ with an oxide layer of 75% Mo and 25% P", "family": "dipole layers between amorphous silica and largely crystalline hafnia", "design": {"dopant": "Mo", "codopant": "P", "share": 25}, "added_cations_1e14_per_cm2": {"Mo": 5.44, "P": 1.81}, "method": "Learned potentials made this structure. NEP89 quenched the two films, and PET-MAD relaxed them, and then, with every mass set to 25 u, melted the middle of the stack at 5000 K, held it at 3200 K for 4.5 ps, cooled it to 1400 K in 9 ps and then to 100 K, and relaxed it. r²SCAN at 500 eV (PAW, Γ point, dipole correction) then relaxed it for up to 12 steps, towards 0.12 eV/Å. Atoms tagged 0 stayed where the potentials put them, and those tagged 2 moved as one body. The undoped stacks' and crystalline oxides' values were calculated beforehand in the DFT code, with the same PAW files. A threshold shift is the vacuum step of a blank, which is the same stack with a layer of HfO₂, less this stack's. In trials with P alone, no chain of bonds joined the silica to the hafnia in 3 of 16 cells. The shift of such a cell is that of two separate faces with the oxide between them, and not of a bonded gate stack.", "check_against_measurements": "This method missed its check: for six elements, differences between mean shifts were 0.32 V off, where 0.25 was allowed and predicting no change gives 0.44. That supports a large change's direction, and not its size. The other quantities are unchecked. No measured shift was compared for Mo. No measured shift was compared for P.", "limits": "There is no silicon channel, gate metal or fixed charge, and the layer was put at the interface by hand. The potentials have no explicit long-range electrostatics. PET-MAD's energies favour large dipoles more than r²SCAN's do, so it probably exaggerates differences between layers. The slab's free faces can set its gap. The melt's height is fixed by an assumed volume for each oxide, which the added thickness mostly repeats.", "note": "This is one small glass. Its step scatters from glass to glass by 0.6 to 1.2 V, depending on the layer, so only the mean of many is a prediction. A state's shares are as the DFT code divides it among the atoms, and another division would give other shares.", "zero_of_the_shifts": "The blank only adds HfO₂ to HfO₂, which should shift nothing, yet its vacuum step lies 0.26 ± 0.05 V from that of the stack with no layer, for an unknown cause. So the zero of these shifts is unsure by about that much, and those from the blank were mostly more negative than the measured ones. This layer's mean shift is negative from the blank and positive from the stack with no layer, so the calculation doesn't show which way it moves a threshold.", "r2SCAN": {"vacuum_step_hafnia_less_silica_eV": -1.781, "slab_gap_eV": 2.856, "highest_filled_state_shares": {"O": 0.96, "Si": 0.0, "Hf": 0.04, "P": 0.0, "Mo": 0.01}, "lowest_empty_state_shares": {"O": 0.36, "Si": 0.0, "Hf": 0.02, "P": 0.0, "Mo": 0.62}, "threshold_shift_V": 0.197, "largest_force_left_eV_per_angstrom": 0.687, "dopants": {"Mo": {"effective_coordination_number": 3.85, "oxygen_bond_angstrom": 1.776, "share_of_its_oxygens_on_Si": 0.09, "share_of_its_oxygens_on_Hf": 0.27}, "P": {"effective_coordination_number": 3.92, "oxygen_bond_angstrom": 1.533, "share_of_its_oxygens_on_Si": 0.0, "share_of_its_oxygens_on_Hf": 0.43}}, "Si_O_Si_bridges": 47, "oxygens_on_one_Si": 2, "O_O_bonds": 0}, "structure_from_the_learned_potentials": {"cell_angstrom": [10.5, 10.5, 31.0], "elements": "O O Si O O O O Si O O O Si O O O Si O Si Si O O O O O O O Si O Si Si O O O Si O O Si O Si O Si O O O O Si O O Si O Si O O O O Si O O Si O O Si Si O O Si Si O Si Si O O O Hf O Hf O Hf Hf Hf Hf Hf O O O O O Hf O O O O O O O Hf O Hf O Hf O Hf O O Hf O Hf O Hf O O O Hf O O O O Hf O O O O O Hf O Hf Hf O O O Hf O Hf O O O O Hf O Hf O O O O O O O O O P Mo O O O Mo Mo O Mo O O O O O O O Mo O O O O P O O Mo O", "tags": "0111011001111001111101001101100101010000011001100000110001111011000011011112221212222212111212112221222111221211112221221212112112111111222221211111111111111111111111111111111", "positions_angstrom": [[8.967, 6.445, 8.329], [9.924, 0.14, 12.839], [2.307, 2.852, 11.717], [4.995, 6.705, 9.949], [9.405, 0.626, 8.215], [7.938, 6.081, 12.496], [9.257, 4.915, 10.467], [9.169, 3.607, 6.46], [5.308, 5.463, 5.502], [5.56, 3.059, 13.19], [8.165, 8.848, 12.534], [7.463, 7.533, 11.955], [3.384, 7.762, 11.753], [7.286, 8.563, 8.093], [1.901, 3.538, 7.742], [0.762, 0.431, 11.996], [8.385, 0.161, 10.664], [2.042, 4.367, 9.119], [9.608, 10.381, 9.62], [2.79, 9.477, 9.817], [4.008, 9.13, 7.582], [3.636, 4.689, 9.269], [6.119, 5.39, 7.934], [0.86, 5.498, 9.003], [4.564, 10.205, 11.509], [7.396, 0.975, 12.991], [3.455, 10.267, 8.578], [7.956, 3.425, 12.158], [3.183, 9.324, 11.388], [6.698, 5.622, 6.382], [3.082, 10.198, 5.42], [0.432, 0.38, 10.395], [2.336, 0.606, 7.754], [8.421, 10.412, 12.284], [7.866, 4.524, 6.035], [1.2, 1.921, 12.4], [9.377, 0.523, 6.588], [7.292, 7.122, 6.027], [1.704, 3.716, 6.14], [3.676, 7.601, 5.286], [1.979, 0.696, 6.159], [1.961, 9.886, 12.285], [5.897, 7.702, 12.224], [3.804, 6.419, 7.466], [4.608, 0.813, 9.1], [4.405, 4.221, 13.308], [6.126, 1.892, 10.942], [8.884, 2.026, 6.136], [8.414, 7.812, 9.004], [9.402, 3.874, 8.046], [4.685, 5.792, 8.657], [0.396, 0.261, 6.011], [1.615, 3.614, 10.477], [2.914, 3.761, 12.884], [2.661, 4.949, 5.577], [9.754, 5.168, 8.95], [0.123, 4.007, 5.778], [10.075, 4.79, 13.016], [6.767, 2.359, 12.36], [4.718, 5.437, 12.298], [7.712, 7.446, 10.376], [7.172, 8.71, 6.459], [8.785, 4.793, 11.996], [3.507, 2.009, 11.092], [8.358, 9.813, 6.09], [4.127, 9.036, 5.965], [3.829, 6.07, 5.884], [2.122, 2.226, 5.583], [4.71, 6.86, 11.549], [4.755, 1.1, 10.683], [5.762, 9.239, 5.793], [9.675, 8.792, 9.28], [9.012, 4.473, 20.115], [7.331, 3.131, 20.331], [3.68, 1.652, 21.347], [3.84, 9.436, 24.179], [0.339, 5.555, 25.659], [2.087, 1.6, 25.282], [3.86, 8.503, 20.45], [7.336, 4.192, 24.189], [5.57, 5.784, 21.546], [2.088, 6.852, 25.287], [9.078, 5.602, 23.707], [7.34, 8.0, 25.714], [9.076, 0.352, 23.696], [0.338, 7.998, 25.709], [3.84, 9.752, 22.107], [0.338, 4.189, 24.184], [8.991, 9.796, 20.093], [9.086, 1.021, 17.32], [7.275, 1.743, 21.884], [5.591, 8.322, 23.898], [4.007, 4.388, 22.034], [2.087, 5.601, 23.703], [1.208, 6.985, 20.856], [0.266, 8.607, 20.192], [7.336, 2.747, 25.711], [7.338, 9.438, 24.179], [9.084, 3.076, 23.895], [8.967, 5.768, 21.591], [9.087, 8.322, 23.895], [0.337, 9.437, 24.18], [7.332, 0.305, 25.653], [5.684, 1.928, 19.942], [7.414, 8.485, 20.374], [0.272, 9.654, 22.002], [9.084, 1.601, 25.281], [5.586, 3.075, 23.897], [2.002, 0.574, 21.609], [5.589, 5.604, 23.705], [3.877, 6.963, 21.702], [7.681, 3.164, 18.199], [0.126, 3.161, 20.221], [3.736, 3.072, 18.072], [3.839, 0.302, 25.652], [2.09, 3.072, 23.892], [0.338, 2.745, 25.704], [9.027, 0.628, 21.61], [5.585, 0.352, 23.693], [3.838, 7.997, 25.709], [8.989, 1.943, 20.064], [2.088, 8.322, 23.895], [7.332, 4.462, 22.042], [5.59, 6.851, 25.292], [7.327, 9.719, 22.038], [4.055, 3.26, 20.044], [5.586, 1.598, 25.282], [2.076, 3.898, 16.202], [5.55, 9.601, 20.16], [0.33, 0.305, 25.652], [5.547, 0.617, 21.54], [1.258, 0.744, 16.525], [2.192, 5.442, 21.558], [1.618, 6.467, 14.224], [2.161, 9.609, 20.217], [0.339, 1.748, 21.799], [7.335, 5.555, 25.669], [9.087, 6.852, 25.291], [3.835, 2.744, 25.711], [3.838, 4.189, 24.186], [2.085, 0.35, 23.699], [0.258, 4.626, 22.008], [3.838, 5.554, 25.661], [7.208, 6.991, 21.766], [7.212, 8.681, 14.917], [8.449, 2.983, 15.478], [5.639, 7.091, 19.678], [4.297, 5.906, 17.436], [6.909, 5.966, 16.993], [3.129, 6.241, 18.341], [7.616, 2.223, 16.723], [0.316, 9.21, 18.198], [0.962, 1.318, 19.279], [9.171, 7.298, 20.286], [6.059, 7.168, 17.784], [0.056, 5.896, 14.457], [10.417, 5.118, 16.222], [4.1, 3.269, 16.267], [5.887, 3.07, 16.387], [3.711, 1.826, 15.534], [9.569, 7.242, 14.528], [3.068, 7.719, 18.668], [1.729, 5.906, 17.682], [4.304, 4.58, 14.883], [2.056, 3.599, 20.562], [5.938, 9.6, 15.518], [0.478, 3.774, 18.22], [5.12, 8.376, 16.728], [7.359, 8.297, 18.24], [4.858, 9.942, 14.274], [1.068, 4.557, 17.091], [5.731, 4.461, 20.03], [3.255, 5.421, 19.622], [0.246, 0.472, 17.831], [6.632, 0.616, 16.332]]}, "structure_after_r2SCAN": {"cell_angstrom": [10.5, 10.5, 31.0], "elements": "O O Si O O O O Si O O O Si O O O Si O Si Si O O O O O O O Si O Si Si O O O Si O O Si O Si O Si O O O O Si O O Si O Si O O O O Si O O Si O O Si Si O O Si Si O Si Si O O O Hf O Hf O Hf Hf Hf Hf Hf O O O O O Hf O O O O O O O Hf O Hf O Hf O Hf O O Hf O Hf O Hf O O O Hf O O O O Hf O O O O O Hf O Hf Hf O O O Hf O Hf O O O O Hf O Hf O O O O O O O O O P Mo O O O Mo Mo O Mo O O O O O O O Mo O O O O P O O Mo O", "tags": "0111011001111001111101001101100101010000011001100000110001111011000011011112221212222212111212112221222111221211112221221212112112111111222221211111111111111111111111111111111", "positions_angstrom": [[8.967, 6.445, 8.329], [9.951, 0.05, 12.825], [2.311, 2.815, 11.742], [5.009, 6.683, 9.96], [9.405, 0.626, 8.215], [8.096, 6.18, 12.556], [9.296, 4.952, 10.488], [9.169, 3.607, 6.46], [5.308, 5.463, 5.502], [5.591, 3.078, 13.249], [8.006, 8.919, 12.623], [7.468, 7.561, 11.978], [3.407, 7.752, 11.742], [7.286, 8.563, 8.093], [1.901, 3.538, 7.742], [0.775, 0.39, 11.983], [8.401, 0.14, 10.673], [2.042, 4.363, 9.125], [9.615, 10.371, 9.614], [2.81, 9.476, 9.822], [4.008, 9.13, 7.582], [3.635, 4.691, 9.26], [6.119, 5.39, 7.934], [0.86, 5.498, 9.003], [4.598, 10.192, 11.524], [7.513, 1.098, 12.984], [3.455, 10.267, 8.578], [7.918, 3.544, 12.14], [3.217, 9.313, 11.384], [6.698, 5.622, 6.382], [3.082, 10.198, 5.42], [0.446, 0.355, 10.383], [2.336, 0.606, 7.754], [8.43, 10.432, 12.3], [7.866, 4.524, 6.035], [1.174, 1.89, 12.382], [9.377, 0.523, 6.588], [7.292, 7.122, 6.027], [1.704, 3.716, 6.14], [3.676, 7.601, 5.286], [1.979, 0.696, 6.159], [1.996, 9.875, 12.281], [5.902, 7.573, 12.272], [3.804, 6.419, 7.466], [4.608, 0.813, 9.1], [4.396, 4.196, 13.354], [6.112, 1.918, 10.973], [8.884, 2.026, 6.136], [8.414, 7.812, 9.004], [9.402, 3.874, 8.046], [4.685, 5.792, 8.657], [0.396, 0.261, 6.011], [1.657, 3.65, 10.525], [2.936, 3.622, 12.982], [2.661, 4.949, 5.577], [9.754, 5.168, 8.95], [0.123, 4.007, 5.778], [10.144, 4.733, 13.052], [6.786, 2.421, 12.363], [4.628, 5.371, 12.275], [7.728, 7.494, 10.402], [7.172, 8.71, 6.459], [8.853, 4.847, 12.027], [3.488, 1.962, 11.088], [8.358, 9.813, 6.09], [4.127, 9.036, 5.965], [3.829, 6.07, 5.884], [2.122, 2.226, 5.583], [4.7, 6.806, 11.553], [4.764, 1.09, 10.688], [5.762, 9.239, 5.793], [9.684, 8.784, 9.265], [9.25, 4.892, 20.381], [7.57, 3.545, 20.598], [3.945, 2.15, 21.67], [4.09, 9.927, 24.462], [0.589, 6.046, 25.942], [2.337, 2.09, 25.565], [3.978, 8.932, 20.716], [7.586, 4.683, 24.472], [5.847, 6.229, 21.82], [2.338, 7.342, 25.57], [9.328, 6.093, 23.99], [7.59, 8.49, 25.996], [9.326, 0.842, 23.978], [0.588, 8.488, 25.992], [4.05, 10.201, 22.381], [0.588, 4.68, 24.467], [9.242, 10.252, 20.384], [9.13, 1.316, 17.431], [7.529, 2.177, 22.141], [5.841, 8.812, 24.181], [4.214, 4.874, 22.277], [2.337, 6.092, 23.986], [1.83, 7.688, 20.991], [0.552, 9.139, 20.437], [7.586, 3.238, 25.994], [7.588, 9.929, 24.462], [9.334, 3.566, 24.178], [9.215, 6.172, 21.881], [9.337, 8.812, 24.178], [0.587, 9.928, 24.463], [7.582, 0.796, 25.936], [5.91, 2.337, 20.212], [7.676, 8.915, 20.69], [0.556, 10.14, 22.292], [9.334, 2.092, 25.564], [5.836, 3.566, 24.18], [2.296, 1.056, 21.932], [5.839, 6.094, 23.988], [4.197, 7.417, 21.978], [7.883, 3.516, 18.445], [0.377, 3.602, 20.205], [4.034, 3.48, 18.316], [4.089, 0.793, 25.935], [2.34, 3.563, 24.175], [0.588, 3.236, 25.987], [9.302, 1.096, 21.864], [5.835, 0.843, 23.976], [4.088, 8.487, 25.992], [9.226, 2.379, 20.292], [2.338, 8.813, 24.178], [7.57, 4.89, 22.327], [5.84, 7.342, 25.574], [7.576, 10.178, 22.321], [4.29, 3.707, 20.296], [5.836, 2.088, 25.565], [2.297, 4.227, 16.512], [5.763, 9.965, 20.482], [0.58, 0.795, 25.935], [5.796, 1.032, 21.799], [1.212, 0.963, 16.393], [2.464, 5.958, 21.771], [2.071, 6.173, 13.847], [2.408, 10.253, 20.407], [0.648, 2.214, 21.842], [7.585, 6.046, 25.952], [9.337, 7.343, 25.574], [4.085, 3.235, 25.994], [4.088, 4.679, 24.469], [2.335, 0.84, 23.982], [0.559, 5.274, 22.284], [4.088, 6.045, 25.944], [7.482, 7.427, 22.061], [8.065, 9.388, 15.276], [8.685, 3.404, 15.715], [6.0, 7.458, 19.94], [4.746, 6.329, 17.666], [7.482, 6.219, 17.544], [3.536, 6.729, 18.484], [7.748, 2.678, 16.911], [0.539, 9.665, 18.437], [1.038, 2.025, 18.965], [9.568, 7.768, 20.726], [6.527, 7.495, 18.086], [0.444, 6.005, 14.219], [10.859, 5.754, 16.162], [4.265, 3.542, 16.479], [6.087, 3.575, 16.55], [3.975, 1.991, 15.953], [10.262, 7.507, 13.92], [3.528, 8.216, 18.794], [2.213, 6.477, 17.64], [4.34, 4.638, 14.914], [2.26, 4.092, 20.745], [6.53, 9.934, 15.7], [0.653, 4.694, 18.416], [5.752, 8.613, 16.805], [7.76, 8.694, 18.587], [5.561, 9.946, 14.316], [1.364, 5.186, 17.191], [5.966, 4.871, 20.314], [3.497, 5.895, 19.766], [0.33, 0.841, 17.804], [6.73, 1.105, 16.471]]}, "run_times": ["melt and quench of 2 cells with the learned potential PET-MAD, 64 runs (175 atoms): 2,249 to 5,786 s each on 4 vCPUs (AMD EPYC, Intel Xeon).", "r²SCAN relaxation, 127 runs (175 atoms): 171 to 1,363 s each on 16 vCPUs (AMD EPYC, Intel Xeon).", "HSE06 single point, 3 runs (175 atoms): 626 to 751 s each on 16 vCPUs (AMD EPYC).", "r²SCAN relaxation (175 atoms): 1,046 s on 16 vCPUs (Intel Xeon)."]}